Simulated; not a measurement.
{"formula": "C5H10", "space_group": "P2_1/c", "property": "relaxed structure and formation energy", "method": {"name": "r²SCAN+rVV10", "program": "dft", "known_error": "On molecular and organic crystals with hydrogen in our tests, none with a Hubbard U, it put 14 formation energies 0.1 eV per atom below their measured enthalpies, and made volumes 5% too small, on average. Its competing phases and elements may have used any of our builds. Put on one zero, their energies agreed within 0.13 meV per atom in nine of ten, but about one magnetic run in fifty ended in another state."}, "notes": ["A learned potential took the relaxation's first steps, and DFT finished it. No distortion of lower symmetry was looked for, except any that an order of spins or orbitals brings, so the crystal may be unstable against one.", "The hull is built from a list of measured and predicted phases of these elements, in the same method. Most of those were relaxed by a learned potential and then loosely by DFT, which in a few left the potential's cell as it was.", "The formation energy leaves out zero-point energy, which matters with so much hydrogen.", "The cohesive energy is relative to free atoms, and not to free molecules.", "An organic compound can lie far above the hull and still keep, since its bonds change only over high barriers.", "The groups are judged by their atoms' distances, and leave out bonds to metals.", "A label such as C1 counts that element's sites, in the structure's order.", "The formation energy is relative to graphite and H₂ molecules.", "In a crystal of molecules, the gap in r²SCAN+rVV10 was typically 35 to 45% narrower than by G₀W₀ in our tests."], "caution": "Some of these results are doubtful; see the notes after them.", "values": {"formation_energy_eV_per_atom": -0.16, "energy_above_hull_meV_per_atom": 54, "cohesive_energy_eV_per_atom": 4.29, "band_gap_eV": 7.08, "gap_is_direct": false, "least_direct_gap_eV": 7.25, "density_g_per_cm3": 1.07, "volume_Å3_per_atom": 7.24, "magnetic_order": "none", "covalent_groups_of_non_metals_per_formula_unit": {"C5H10": 1}, "dimensions_of_bonding": 0, "is_polar": false, "nearest_neighbours_Å": {"C–H": 1.09}, "neighbours": {"C1, C2, C3, C4 and C5": "2 H at 1.09 to 1.10 Å (107 to 108° apart) and 2 C at 1.53 to 1.55 Å (C–C–C 102 to 106°)", "H1, H2, H3, H4, H5, H6, H7, H8, H9 and H10": "1 C at 1.09 to 1.10 Å"}, "lowest_mixture_of_other_formulas": [{"formula": "CH4", "space_group": "I-43m", "share_of_atoms": 0.833, "formation_energy_eV_per_atom": -0.258, "structure_is_from": "the Materials Project"}, {"formula": "C", "share_of_atoms": 0.167}], "energy_above_that_mixture_meV_per_atom": 54}, "structure": {"cell": {"a": 9.385, "b": 5.19, "c": 9.784, "beta": 114.27}, "sites": [["C", "4e", 0.1431, 0.1387, 0.3384], ["C", "4e", 0.1678, 0.1339, 0.1932], ["C", "4e", 0.2432, 0.5864, 0.9337], ["C", "4e", 0.337, 0.044, 0.2455], ["C", "4e", 0.3464, 0.6758, 0.8536], ["H", "4e", 0.0201, 0.1223, 0.3185], ["H", "4e", 0.0905, 0.5093, 0.6159], ["H", "4e", 0.1438, 0.1812, 0.6348], ["H", "4e", 0.1698, 0.7431, 0.9426], ["H", "4e", 0.1853, 0.1781, 0.8964], ["H", "4e", 0.315, 0.5231, 0.0481], ["H", "4e", 0.2978, 0.6493, 0.2885], ["H", "4e", 0.3676, 0.5162, 0.654], ["H", "4e", 0.4165, 0.2007, 0.3055], ["H", "4e", 0.4659, 0.7211, 0.9317]], "relaxed_in": "r²SCAN+rVV10", "before_relaxation": {"source": "a measured one from the Crystallography Open Database", "space_group": "P2_1/c", "cell": {"a": 9.578, "b": 5.328, "c": 10.018, "beta": 113.12}, "sites": [["C", "4e", 0.1471, 0.1292, 0.3403], ["C", "4e", 0.1732, 0.1296, 0.1989], ["C", "4e", 0.241, 0.5912, 0.929], ["C", "4e", 0.3363, 0.0388, 0.2472], ["C", "4e", 0.3437, 0.6734, 0.8508], ["H", "4e", 0.04, 0.104, 0.327], ["H", "4e", 0.1054, 0.503, 0.627], ["H", "4e", 0.149, 0.198, 0.645], ["H", "4e", 0.171, 0.739, 0.928], ["H", "4e", 0.183, 0.215, 0.893], ["H", "4e", 0.3, 0.542, 0.029], ["H", "4e", 0.302, 0.666, 0.293], ["H", "4e", 0.364, 0.507, 0.668], ["H", "4e", 0.404, 0.185, 0.304], ["H", "4e", 0.446, 0.718, 0.917]]}}, "measured": ["The calculation began from the structure of COD 1504357 (doi:10.1021/jp710017y)."], "notes_on_the_results": {"notes": ["Its volume ends 8% smaller than in the measured structure from which it began. The calculation leaves out thermal and zero-point expansion.", "The strongest bonds, judged by their lengths, form separate C₅H₁₀ groups, and the shortest contact between those is H–H at 2.21 Å. Between atoms other than H it is C–C at 3.58 Å.", "Another structure of this formula, one from the Materials Project in space group Pnma, whose strongest bonds, judged by their lengths, form chains, lies 23 meV per atom below the crystal. That structure has a formation energy of −0.183 eV per atom and 7.0 Å³ per atom, and is listed with 12 atoms in its primitive cell. On its own mesh of k-points, that structure's gap is 6.9 eV in r²SCAN+rVV10.", "Another structure of this formula, a measured one (COD 2208541) in space group P2_1/c too, made of separate C₆H₁₂ molecules, lies 6 meV per atom below the crystal.", "No moments survive from a start with parallel spins.", "The band gap is indirect, from a point near k = (0.47, 0.33, 0.03) to Γ. The least direct gap lies at a point near k = (0.06, 0, 0.06). Here k is in the reciprocal axes of the conventional cell."]}, "run_times": {"relaxation_and_ground_state": ["The learned potential PET-MAD, first guess at the structure, which DFT may not use (60 atoms): 21 s on 4 vCPUs (AMD EPYC).", "r²SCAN+rVV10 single point (60 atoms, 16 k-points, spin-polarised): 15 s on 16 vCPUs (Intel Xeon).", "r²SCAN+rVV10 relaxation, 3 runs (60 atoms): from 5 s (24 k-points, 2 steps) to 22 s (100 k-points, 2 steps) on 16 vCPUs, summing to 46 s.", "r²SCAN+rVV10 single point with band energies, 3 runs (60 atoms, 24 k-points): from 11 s (bands at 28 k-points) to 16 s (bands at 73 k-points) on 16 vCPUs (Intel Xeon), summing to 38 s.", "Together these used 28 vCPU-minutes."]}}